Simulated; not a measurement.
{"formula": "ZnIn2TeSe3", "space_group": "P1", "property": "lattice thermal conductivity", "of": {"temperature_K": 300}, "method": {"name": "the phonons' Boltzmann equation with three-phonon, four-phonon and isotope scattering, and wave-like tunnelling between branches, on forces from r²SCAN+rVV10", "program": "The DFT code, phono3py 4.13 and FourPhonon 1.3, with our own scripts for the force constants", "known_error": "In our test of r²SCAN near 300 K on 44 crystals that are bonded in three dimensions, it lay typically 13% above single crystals' measured values and 50% above polycrystals', and one in ten was off by a factor of 2."}, "notes": ["Te and Se are ordered here on sites with like surroundings, over which a real sample may mix them at random. The conductivity is the ordered model's. Scattering by disorder is left out, so the disordered alloy's may be several times lower, above all where it mixes unlike masses.", "The conductivity is a mean over directions, for the perfect lattice as it is at 0 K, whether or not that survives to this temperature.", "The force constants were fitted to the forces in 296 randomly displaced supercells, with Born charges found by perturbation theory with r²SCAN.", "The strongest bonds set the cubic forces' share, which says little of a loosely held atom.", "The carriers' medians are weighted by the heat that each mode carries, and that of the free path needn't be the product of the other two. These medians follow whichever modes still carry the heat, so more scattering can raise them.", "Branches are counted from the lowest at each wavevector.", "The phonons' mesh has 1,521 wavevectors, and a listed mode's share of the heat is that of all its equivalent wavevectors together. The modes nearest Γ also stand for the longer waves that the mesh misses, so their shares, and those of the lowest frequencies, depend on the mesh.", "Tunnelling between branches is in the conductivity, and is left out of the shares of the heat and of the medians.", "The grains' walls are taken to scatter every phonon. The values by axis within one grain include tunnelling.", "An element's sites are numbered in the order in which the structure lists them.", "Wavevectors q are in the reciprocal axes of the conventional cell.", "The values leave out spin–orbit coupling.", "The remaining notes are on the crystal's structure and ground state.", "The gap in r²SCAN+rVV10 is typically 20 to 30% too narrow, by our tests."], "values": {"conductivity_W_per_m_K": 4.7, "conductivity_by_axis_W_per_m_K": {"a": 4.4, "b": 4.7, "c": 5.2}, "principal_conductivities_W_per_m_K": [4.2, 4.5, 5.3], "isotopically_pure_conductivity_W_per_m_K": 4.7, "conductivity_in_100_nm_grains_W_per_m_K": 2.6, "conductivity_by_axis_within_one_100_nm_grain_W_per_m_K": {"a": 2.5, "b": 2.6, "c": 2.9}, "frequency_below_which_heat_is_carried_in_100_nm_grains_cm-1": {"50%": 39, "90%": 70}, "percent_of_heat_by_the_lowest_three_branches_in_100_nm_grains": 77, "lattice_thermal_diffusivity_mm2_per_s": 3.3, "isochoric_heat_capacity_MJ_per_m3_K": 1.4, "heat_carriers": {"median_free_path_nm": 74, "median_speed_km_per_s": 1.8, "median_lifetime_ps": 37, "percent_of_heat_capacity_that_carries_half_the_heat": 1.3}, "frequency_below_which_heat_is_carried_cm-1": {"50%": 32, "90%": 61}, "percent_of_heat_by_frequency_cm-1": {"0 to 10": 6, "10 to 20": 18, "20 to 30": 22, "30 to 40": 22, "40 to 50": 14, "50 to 60": 7, "60 to 70": 5, "70 to 80": 2, "over 80": 4}, "percent_of_heat_by_branch": {"1": 33, "2": 28, "3": 25, "4": 3, "5": 3, "6": 2, "7 to 21": 5}, "modes_that_carry_the_most_heat": [{"branch": 1, "at": "q = (0, 1/13, 0)", "equivalent_wavevectors": 2, "frequency_cm-1": 8, "speed_km_per_s": 2.3, "lifetime_ps": 360, "percent_of_heat": 2.0}, {"branch": 1, "at": "q = (1/13, 0, 0)", "equivalent_wavevectors": 2, "frequency_cm-1": 8, "speed_km_per_s": 2.1, "lifetime_ps": 360, "percent_of_heat": 1.6}, {"branch": 3, "at": "q = (0, 1/13, 0)", "equivalent_wavevectors": 2, "frequency_cm-1": 16, "speed_km_per_s": 3.2, "lifetime_ps": 140, "percent_of_heat": 1.4}, {"branch": 3, "at": "q = (1/13, 0, 0)", "equivalent_wavevectors": 2, "frequency_cm-1": 15, "speed_km_per_s": 3.1, "lifetime_ps": 140, "percent_of_heat": 1.4}, {"branch": 3, "at": "q = (0, 0, 1/9)", "equivalent_wavevectors": 2, "frequency_cm-1": 20, "speed_km_per_s": 3.1, "lifetime_ps": 110, "percent_of_heat": 1.2}, {"branch": 3, "at": "q = (0, 1/13, −1/9)", "equivalent_wavevectors": 2, "frequency_cm-1": 22, "speed_km_per_s": 3.5, "lifetime_ps": 73, "percent_of_heat": 1.0}, {"branch": 3, "at": "q = (1/13, −1/13, 0)", "equivalent_wavevectors": 2, "frequency_cm-1": 20, "speed_km_per_s": 3.1, "lifetime_ps": 110, "percent_of_heat": 1.0}, {"branch": 3, "at": "q = (1/13, 0, −1/9)", "equivalent_wavevectors": 2, "frequency_cm-1": 21, "speed_km_per_s": 3.4, "lifetime_ps": 71, "percent_of_heat": 0.9}], "heat_capacity_weighted_anharmonic_linewidth_percent_of_frequency": 0.98, "cubic_forces_at_classical_thermal_displacements_percent_of_harmonic": 20, "four_phonon_percent_of_heat_carrying_phonons_scattering": 10, "tunnelling_percent_of_conductivity": 1}, "structure": {"cell": {"a": 5.817, "b": 5.836, "c": 7.105, "alpha": 113.3, "beta": 113.18, "gamma": 90.82}, "sites": [["Zn", "1a", 0, 0, 0], ["In", "1a", 0.2588, 0.7745, 0.5139], ["In", "1a", 0.4881, 0.5154, 0.0026], ["Te", "1a", 0.8619, 0.3536, 0.2822], ["Se", "1a", 0.0892, 0.1414, 0.7466], ["Se", "1a", 0.385, 0.9214, 0.26], ["Se", "1a", 0.6464, 0.6243, 0.7455]], "relaxed_in": "r²SCAN+rVV10", "starting_structure": "a calculated one from the Open Quantum Materials Database"}, "ground_state": {"method": "r²SCAN+rVV10", "program": "dft", "energy_above_hull_meV_per_atom": 9, "magnetic_order": "none"}, "notes_on_the_results": {"notes": ["The direction of the lowest principal value lies 39° from a.", "The conductivity would be 12% higher without four-phonon scattering, and unchanged in the relaxation-time approximation.", "Our own correction for the longest sound waves, which phono3py's mesh samples poorly, gives 10% of the conductivity.", "By the fitted force constants, the lowest optical mode at Γ is 60 cm⁻¹, with 40% of its kinetic energy on In (23% on In2 and 17% on In1), 27% on Se, 23% on Te and 10% on Zn; and the lowest mode of the waves that double the cell, at q = (1/2, 1/2, 0), is 31 cm⁻¹, with 42% of its kinetic energy on In (28% on In1 and 14% on In2), 26% on Te and 25% on Se (15% on Se2). Under 40 cm⁻¹ the fit can be off by tens of cm⁻¹, and can hide a weak instability. A mode can be low because its atoms are heavy, so these shares needn't show which atom is held most loosely.", "A separate calculation of its harmonic spectrum, by frozen waves, found no imaginary mode at its own wavevectors."]}, "run_times": {"this_property": ["Drawing of randomly displaced supercells: 1 s on 4 vCPUs (AMD EPYC).", "r²SCAN+rVV10 single point, 208 runs: from 7 s (28 atoms, 9 k-points) to 19 s (35 atoms, 16 k-points) on 16 vCPUs, summing to 39 min.", "r²SCAN+rVV10 single point, 92 runs: from 18 s (21 atoms, 9 k-points) to 31 s (28 atoms, 2×2×2 k-mesh) on 4 vCPUs (AMD EPYC), summing to 36 min.", "r²SCAN DFPT permittivity and Born charges with their ground state (7 atoms, 150 k-points, 648-point k-mesh for the density and further k-points of its own for the field's response): 4.0 min on 16 vCPUs (AMD EPYC).", "phono3py and FourPhonon, phonon Boltzmann transport with three-phonon scattering and randomly sampled four-phonon processes, after a fit of force constants to given forces (7 atoms, 1,521 three-phonon q-points): 11 min on 16 vCPUs (AMD EPYC).", "Together these used 17 vCPU-hours."]}}